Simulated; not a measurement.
{"material": "amorphous SiO₂/largely crystalline HfO₂ with an oxide layer of B, at 3.6×10¹⁴ cations/cm²", "family": "thinner and thicker dipole layers between amorphous silica and largely crystalline hafnia", "design": {"dopant": "B", "codopant": null, "share": 50, "cations": 4}, "added_cations_1e14_per_cm2": {"B": 3.63}, "method": "Learned potentials made this structure. NEP89 quenched the two films, and PET-MAD relaxed them, and then, with every mass set to 25 u, melted the middle of the stack at 5000 K, held it at 3200 K for 4.5 ps, cooled it to 1400 K in 9 ps and then to 100 K, and relaxed it. r²SCAN at 500 eV (PAW, Γ point, dipole correction) then relaxed it for up to 12 steps, towards 0.12 eV/Å. Atoms tagged 0 stayed where the potentials put them, and those tagged 2 moved as one body. The undoped stacks' and crystalline oxides' values were calculated beforehand in the DFT code, with the same PAW files. A threshold shift is the vacuum step of a blank, which is the same stack with a layer of HfO₂, less this stack's. The blank's layer has as many cations as this one. What HSE06 adds to the blank is taken from a blank with eight. No cell was tested for whether bonds still join the silica to the hafnia.", "check_against_measurements": "At this dose the method failed its check. With La, Al and Y, mean shifts from the blank were 0.165 V off, where predicting no shift gives 0.166, though the three came out in the measured order. From the stack with no layer, which wasn't the check's zero, they were 0.05 V off. The measured values were interpolated or scaled from other doses, and the other elements and quantities are unchecked at this one. No measured shift was compared for B.", "limits": "There is no silicon channel, gate metal or fixed charge, and the layer was put at the interface by hand. The potentials have no explicit long-range electrostatics. PET-MAD's energies favour large dipoles more than r²SCAN's do, so it probably exaggerates differences between layers. The slab's free faces can set its gap. The melt's height is fixed by an assumed volume for each oxide, which the added thickness mostly repeats.", "note": "This is one small glass. Its step scatters from glass to glass by 0.6 to 1.2 V, depending on the layer, so only the mean of many is a prediction. A state's shares are as the DFT code divides it among the atoms, and another division would give other shares.", "zero_of_the_shifts": "The blank only adds HfO₂ to HfO₂, which should shift nothing, yet its vacuum step lies 0.21 ± 0.05 V from that of the stack with no layer, for an unknown cause. So the zero of these shifts is unsure by about that much, and those from the blank were mostly more negative than the measured ones. This layer's mean shift is negative from the blank and positive from the stack with no layer, so the calculation doesn't show which way it moves a threshold.", "threshold_shift_of_all_cells_V": {"mean": -0.098, "standard_error": 0.08, "cells": 127, "mean_from_the_stack_with_no_layer": 0.111}, "r2SCAN": {"vacuum_step_hafnia_less_silica_eV": -1.093, "slab_gap_eV": 4.386, "highest_filled_state_shares": {"Si": 0.0, "O": 0.95, "Hf": 0.05, "B": 0.01}, "lowest_empty_state_shares": {"Si": 0.02, "O": 0.38, "Hf": 0.6, "B": 0.0}, "threshold_shift_V": -0.865, "largest_force_left_eV_per_angstrom": 0.085, "dopants": {"B": {"effective_coordination_number": 3.17, "oxygen_bond_angstrom": 1.4, "share_of_its_oxygens_on_Si": 0.33, "share_of_its_oxygens_on_Hf": 0.58}}, "Si_O_Si_bridges": 41, "oxygens_on_one_Si": 14, "O_O_bonds": 0}, "structure_from_the_learned_potentials": {"cell_angstrom": [10.5, 10.5, 28.0], "elements": "Si Si Si O Si O Si O O O O Si Si Si Si O O Si O Si Si O O Si O Si O O Si O O Si O Si O Si Si O Si Si Si O O O O O O O O Si O O O O Si O O O O O O O O O O O O O O O O O O Hf Hf O O O O O O O O O Hf O O O O O O O O Hf O O O Hf O Hf O O Hf O Hf Hf Hf O O O Hf O O Hf Hf O O Hf O O Hf Hf O O O Hf Hf O O Hf Hf O Hf O O O O Hf Hf O O Hf O O O O O B O B O B B O", "tags": "1011110001110111010111011010011010000100011100000101010010010000010101112111121121112221222121112212112211222222221122221121211112112121121212211111111111", "positions_angstrom": [[0.47, 7.782, 13.643], [4.583, 10.281, 6.403], [4.174, 7.341, 10.674], [2.953, 0.344, 12.702], [8.879, 8.602, 15.615], [5.067, 1.65, 11.768], [7.96, 3.932, 8.789], [3.571, 0.845, 5.645], [2.392, 4.998, 7.907], [2.803, 5.951, 16.566], [5.603, 7.103, 9.872], [8.622, 6.453, 12.202], [2.43, 1.911, 6.162], [2.526, 10.18, 11.215], [4.9, 2.96, 10.804], [3.093, 0.794, 10.18], [4.439, 0.126, 8.006], [4.073, 5.112, 12.721], [9.932, 1.533, 7.661], [2.658, 6.253, 14.986], [7.686, 3.632, 11.601], [0.943, 10.441, 10.93], [4.771, 2.489, 9.184], [4.458, 1.04, 13.135], [4.334, 6.634, 12.125], [3.667, 1.329, 8.808], [3.151, 6.361, 9.943], [2.744, 3.464, 5.734], [8.448, 7.494, 6.96], [7.402, 7.178, 12.973], [3.47, 8.834, 10.872], [3.612, 7.319, 6.69], [2.851, 5.13, 13.812], [7.721, 10.218, 6.222], [0.664, 5.128, 6.041], [2.115, 6.365, 8.739], [6.062, 6.389, 8.429], [8.291, 4.854, 12.586], [2.249, 4.91, 6.282], [8.604, 1.15, 8.515], [9.87, 1.815, 6.058], [3.829, 3.967, 11.568], [1.715, 8.604, 13.037], [10.136, 6.767, 12.672], [9.361, 3.34, 5.72], [0.924, 1.578, 5.593], [7.606, 2.42, 8.33], [9.434, 7.773, 8.238], [8.337, 8.736, 5.92], [9.838, 7.397, 9.729], [4.711, 6.505, 7.568], [6.235, 3.863, 10.919], [7.852, 10.403, 7.834], [2.27, 8.304, 18.143], [9.651, 4.77, 6.464], [9.295, 4.494, 8.036], [0.696, 6.538, 9.526], [6.132, 10.405, 5.876], [3.072, 6.178, 5.634], [8.596, 3.708, 10.281], [4.128, 8.732, 6.104], [7.008, 7.414, 7.654], [8.808, 6.131, 6.13], [6.715, 4.896, 8.418], [2.352, 7.602, 7.7], [7.264, 8.359, 15.466], [8.712, 0.802, 5.478], [2.923, 1.456, 16.91], [2.51, 1.845, 7.789], [9.295, 0.597, 9.926], [8.694, 6.571, 10.576], [4.412, 3.528, 16.32], [8.661, 1.597, 22.448], [8.878, 6.858, 18.41], [0.693, 9.054, 17.206], [9.923, 5.134, 18.879], [6.733, 0.18, 17.542], [8.63, 3.348, 20.494], [9.366, 1.604, 18.8], [9.788, 2.604, 14.348], [0.976, 8.583, 22.522], [7.52, 5.496, 18.129], [1.644, 9.529, 15.58], [1.28, 0.31, 18.01], [4.785, 5.085, 20.978], [8.664, 8.589, 22.458], [8.628, 10.336, 20.502], [9.948, 8.707, 18.889], [5.905, 3.338, 20.682], [3.415, 1.589, 22.46], [8.633, 6.847, 20.493], [6.833, 3.127, 17.973], [0.66, 6.841, 20.693], [3.738, 6.859, 18.118], [7.49, 8.372, 18.37], [5.384, 6.803, 16.771], [3.416, 8.58, 22.448], [7.374, 6.838, 22.074], [9.209, 3.376, 16.388], [10.041, 5.093, 20.98], [4.178, 9.57, 16.434], [1.542, 2.818, 18.166], [7.369, 3.343, 22.074], [3.381, 6.818, 20.5], [3.336, 10.338, 18.175], [8.435, 10.34, 18.406], [10.041, 8.588, 20.991], [3.375, 10.342, 20.504], [3.376, 3.329, 20.494], [3.414, 5.076, 22.454], [10.041, 1.59, 20.986], [0.974, 1.591, 22.517], [0.971, 5.091, 22.512], [7.372, 10.34, 22.082], [6.134, 6.718, 14.434], [4.984, 10.205, 13.853], [0.653, 3.34, 20.696], [2.125, 10.336, 22.092], [6.225, 8.586, 22.506], [0.654, 10.338, 20.708], [3.468, 3.061, 18.194], [6.101, 4.663, 17.026], [6.22, 5.089, 22.504], [9.63, 7.475, 16.565], [8.661, 5.097, 22.445], [8.707, 3.491, 18.381], [8.039, 3.544, 14.426], [7.262, 5.362, 15.353], [4.416, 1.466, 18.904], [2.124, 6.832, 22.085], [6.004, 8.915, 17.106], [3.875, 7.384, 14.623], [4.784, 1.59, 20.984], [9.254, 9.928, 16.52], [6.222, 1.596, 22.507], [6.372, 2.854, 15.307], [4.726, 8.622, 18.782], [4.792, 8.584, 20.982], [3.185, 9.308, 14.435], [5.9, 10.339, 20.698], [9.72, 8.669, 14.246], [2.125, 3.336, 22.083], [5.906, 6.835, 20.684], [4.501, 4.977, 18.639], [0.624, 1.825, 16.159], [7.626, 2.52, 12.73], [4.279, 2.21, 14.264], [10.199, 10.148, 10.418], [9.886, 8.816, 10.488], [10.136, 2.576, 15.663], [1.162, 6.846, 14.798], [4.998, 2.806, 15.27], [1.497, 1.684, 17.257], [5.408, 5.004, 13.641]]}, "structure_after_r2SCAN": {"cell_angstrom": [10.5, 10.5, 28.0], "elements": "Si Si Si O Si O Si O O O O Si Si Si Si O O Si O Si Si O O Si O Si O O Si O O Si O Si O Si Si O Si Si Si O O O O O O O O Si O O O O Si O O O O O O O O O O O O O O O O O O Hf Hf O O O O O O O O O Hf O O O O O O O O Hf O O O Hf O Hf O O Hf O Hf Hf Hf O O O Hf O O Hf Hf O O Hf O O Hf Hf O O O Hf Hf O O Hf Hf O Hf O O O O Hf Hf O O Hf O O O O O B O B O B B O", "tags": "1011110001110111010111011010011010000100011100000101010010010000010101112111121121112221222121112212112211222222221122221121211112112121121212211111111111", "positions_angstrom": [[0.635, 7.687, 13.529], [4.583, 10.281, 6.403], [4.202, 7.315, 10.657], [3.051, 0.282, 12.665], [9.057, 8.491, 15.484], [5.168, 1.573, 11.678], [7.96, 3.932, 8.789], [3.571, 0.845, 5.645], [2.392, 4.998, 7.907], [2.949, 5.788, 16.491], [5.63, 7.089, 9.866], [8.745, 6.354, 12.17], [2.43, 1.911, 6.162], [2.55, 10.128, 11.198], [4.975, 2.918, 10.78], [3.086, 0.765, 10.161], [4.439, 0.126, 8.006], [4.167, 5.054, 12.678], [9.932, 1.533, 7.661], [2.795, 6.144, 14.927], [7.791, 3.546, 11.565], [0.959, 10.387, 10.928], [4.771, 2.489, 9.184], [4.58, 0.941, 13.037], [4.386, 6.576, 12.086], [3.667, 1.329, 8.808], [3.165, 6.348, 9.93], [2.744, 3.464, 5.734], [8.448, 7.494, 6.96], [7.544, 7.076, 12.951], [3.54, 8.818, 10.822], [3.612, 7.319, 6.69], [2.946, 5.02, 13.759], [7.721, 10.218, 6.222], [0.664, 5.128, 6.041], [2.115, 6.365, 8.739], [6.062, 6.389, 8.429], [8.424, 4.751, 12.549], [2.249, 4.91, 6.282], [8.604, 1.15, 8.515], [9.87, 1.815, 6.058], [3.912, 3.914, 11.533], [1.876, 8.496, 12.898], [10.282, 6.647, 12.596], [9.361, 3.34, 5.72], [0.924, 1.578, 5.593], [7.606, 2.42, 8.33], [9.434, 7.773, 8.238], [8.337, 8.736, 5.92], [9.844, 7.394, 9.722], [4.711, 6.505, 7.568], [6.331, 3.795, 10.905], [7.852, 10.403, 7.834], [2.491, 8.151, 17.984], [9.651, 4.77, 6.464], [9.295, 4.494, 8.036], [0.706, 6.548, 9.522], [6.132, 10.405, 5.876], [3.072, 6.178, 5.634], [8.675, 3.667, 10.241], [4.128, 8.732, 6.104], [7.008, 7.414, 7.654], [8.808, 6.131, 6.13], [6.715, 4.896, 8.418], [2.352, 7.602, 7.7], [7.444, 8.264, 15.356], [8.712, 0.802, 5.478], [3.144, 1.292, 16.782], [2.51, 1.845, 7.789], [9.314, 0.584, 9.916], [8.734, 6.514, 10.55], [4.59, 3.4, 16.22], [8.897, 1.427, 22.303], [9.094, 6.688, 18.268], [0.906, 8.884, 17.054], [10.164, 4.976, 18.725], [6.953, 0.036, 17.437], [8.867, 3.178, 20.348], [9.599, 1.435, 18.662], [10.046, 2.538, 14.167], [1.212, 8.413, 22.376], [7.742, 5.321, 18.012], [1.841, 9.437, 15.446], [1.478, 0.142, 17.849], [5.022, 4.915, 20.833], [8.901, 8.419, 22.312], [8.864, 10.166, 20.356], [10.182, 8.529, 18.742], [6.141, 3.168, 20.536], [3.651, 1.419, 22.315], [8.87, 6.677, 20.347], [7.074, 2.947, 17.861], [0.897, 6.671, 20.547], [3.946, 6.696, 17.999], [7.708, 8.21, 18.251], [5.586, 6.647, 16.628], [3.653, 8.41, 22.303], [7.611, 6.668, 21.929], [9.414, 3.144, 16.25], [10.277, 4.923, 20.834], [4.402, 9.427, 16.302], [1.725, 2.643, 18.013], [7.606, 3.173, 21.929], [3.618, 6.648, 20.355], [3.539, 10.185, 18.041], [8.658, 10.178, 18.281], [10.277, 8.418, 20.846], [3.612, 10.172, 20.358], [3.612, 3.159, 20.349], [3.651, 4.906, 22.309], [10.278, 1.42, 20.841], [1.21, 1.421, 22.371], [1.208, 4.921, 22.367], [7.609, 10.17, 21.937], [6.293, 6.572, 14.42], [5.144, 10.096, 13.702], [0.889, 3.17, 20.55], [2.362, 10.166, 21.946], [6.462, 8.416, 22.36], [0.89, 10.168, 20.563], [3.648, 2.901, 18.072], [6.317, 4.47, 16.932], [6.456, 4.919, 22.358], [9.788, 7.33, 16.405], [8.898, 4.927, 22.3], [8.95, 3.322, 18.245], [8.251, 3.405, 14.352], [7.47, 5.209, 15.255], [4.629, 1.309, 18.761], [2.361, 6.662, 21.94], [6.223, 8.783, 17.008], [4.012, 7.258, 14.571], [5.02, 1.42, 20.839], [9.463, 9.794, 16.4], [6.458, 1.426, 22.362], [6.549, 2.74, 15.214], [4.937, 8.456, 18.647], [5.029, 8.414, 20.836], [3.377, 9.189, 14.332], [6.136, 10.169, 20.552], [9.9, 8.591, 14.121], [2.361, 3.166, 21.938], [6.143, 6.665, 20.538], [4.727, 4.811, 18.511], [0.866, 1.663, 15.971], [7.766, 2.408, 12.664], [4.448, 2.095, 14.178], [10.205, 10.13, 10.417], [9.86, 8.803, 10.498], [10.379, 2.414, 15.482], [1.323, 6.793, 14.727], [5.174, 2.688, 15.169], [1.707, 1.51, 17.1], [5.512, 4.924, 13.578]]}, "run_times": ["melt and quench of 2 cells with the learned potential PET-MAD, 64 runs (154 atoms): 2,157 to 5,452 s each on 4 vCPUs (AMD EPYC, Intel Xeon).", "r²SCAN relaxation, 128 runs (154 atoms): 102 to 802 s each on 16 vCPUs (AMD EPYC, Intel Xeon).", "HSE06 single point, 4 runs (154 atoms): 323 to 417 s each on 16 vCPUs (AMD EPYC)."]}